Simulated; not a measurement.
{"formula": "SiSe2", "space_group": "Ibam", "property": "an insulator's quasiparticle gap, as photoemission measures it", "method": {"name": "G₀W₀, starting from the crystal as relaxed in r²SCAN+rVV10", "program": "dft", "settings": {"start": "HSE06"}, "as_run": ["G₀W₀ from HSE06, by the DFT code, on the structure that r²SCAN+rVV10 relaxed in the DFT code, with the screening's full dependence on frequency and without spin–orbit coupling or phonons."], "by_quantity": ["band gap, least direct gap: G₀W₀ from HSE06"], "in_general": "One step of many-body perturbation theory corrects a starting functional's band edges for screened exchange and correlation. Excitons, phonons and spin–orbit coupling, which usually lower absorption edges, are left out. Started from r²SCAN it averaged 0.1 eV above 24 simple solids' measured gaps, and started from HSE06 0.3, scattering by 0.2. From r²SCAN, shallow filled d levels left gaps too narrow, by 1.4 eV in CuCl and 0.5 in ZnO, probably partly because our basis is incomplete. The DFT code calculates the quasiparticle levels. Our own scripts extrapolate them in plane waves and k-points, interpolate the corrections onto the crystal's denser bands, and for heavy atoms may estimate spin–orbit coupling from its effect in r²SCAN.", "caveats": ["Those differ slightly, which adds to the error of any difference between the runs, and can by itself fail a check."]}, "notes": ["G₀W₀ from HSE06, by the DFT code, on the structure that r²SCAN+rVV10 relaxed in the DFT code, with the screening's full dependence on frequency and without spin–orbit coupling or phonons."], "caution": "Some of these results are doubtful; see the notes after them.", "structure": {"cell": {"a": 5.999, "b": 9.57, "c": 5.849}, "sites": [["Si", "4a", 0, 0, 0.25], ["Se", "8j", 0.2146, 0.1244, 0]], "relaxed_in": "r²SCAN+rVV10", "starting_structure": "a measured one from the Crystallography Open Database"}, "values": {"band_gap_by_G₀W₀_from_HSE06_in_eV": 3.7, "least_direct_gap_by_G₀W₀_from_HSE06_in_eV": 3.94, "excess_of_the_least_direct_gap_over_the_band_gap_by_G₀W₀_from_HSE06_in_eV": 0.24}, "notes_on_the_results": {"notes": ["Band gap by G₀W₀: 3.70 eV, indirect, from a point near k = (0.6, 0, 0) to the zone-boundary point k = (0, 1, 0). The least direct gap is 3.94 eV, at the zone-boundary point k = (0, 1, 0). Here k is in the reciprocal axes of the conventional cell.", "In HSE06, G₀W₀'s two edge states lie 2.63 eV apart. With bare exact exchange in place of HSE06's exchange and correlation they would lie 8.5 eV apart, so screening takes back 4.8 eV. The quasiparticles' weights Z are 0.79 at the top and 0.82 at the bottom.", "Convergence: 36 k-points, with the screening and the empty bands cut off at 100 eV, give an unconverged 3.51 eV. Extrapolating the mesh, from 16 and 36 points, changes that by +0.02 eV. Extrapolating the basis, by runs with harder PAW files and cutoffs of up to 260 eV on a coarser mesh, from r²SCAN, and by a remainder that is fitted to higher cutoffs in small cells, changes it by +0.17 eV. An edge lies between the mesh's points, where the correction is interpolated. The numerical error is about ±0.06 eV, mostly from the basis.", "Spin–orbit coupling changes r²SCAN's gap by under 0.02 eV."], "on_the_method": {"caveats": ["An edge lies between the mesh's points, where the correction is interpolated. The numerical error is about ±0.06 eV, mostly from the basis."], "uncertainty_of_the_calculation": {"band gap": "0.06 eV"}}}, "run_times": {"this_calculation": ["G₀W₀@HSE06 quasiparticle energies with their ground state, 2 runs (6 atoms, 417 bands, 100 eV screening cutoff): 26 s (16 k-points) and 57 s (36 k-points) on 4 vCPUs (AMD EPYC).", "G₀W₀@r²SCAN quasiparticle energies with their ground state (6 atoms, 4 k-points, 417 bands, 100 eV screening cutoff): 9 s on 4 vCPUs (Intel Xeon).", "G₀W₀@r²SCAN quasiparticle energies with their ground state, 3 runs (6 atoms, 4 k-points): from 46 s (446 bands, 105 eV screening cutoff) to 6.0 min (1,634 bands, 260 eV screening cutoff) on 4 vCPUs (Intel Xeon), summing to 8.8 min.", "r²SCAN+rVV10 single point with band energies (6 atoms, 72 k-points, bands at 12 k-points): 4 s on 4 vCPUs (Intel Xeon).", "r²SCAN single point, 2 runs (6 atoms): 4 s (72 k-points) and 8 s (245 k-points) on 4 vCPUs (Intel Xeon 6975P-C).", "r²SCAN single point with band energies, 3 runs (6 atoms, 72 k-points): from 5 s (bands at 1 k-point) to 15 s (bands at 78 k-points) on 4 vCPUs, summing to 26 s.", "r²SCAN+SOC single point with band energies (6 atoms, 72 k-points, with a search for the band edges over many further k-points): 8 s on 16 vCPUs (Intel Xeon).", "Together these used 46 vCPU-minutes."]}}